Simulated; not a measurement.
{"formula": "HgCd2Te3", "space_group": "Cmc2_1", "property": "Seebeck coefficient against doping and temperature", "of": {"carriers": "holes"}, "method": {"name": "Boltzmann equation at a constant relaxation time, on r²SCAN's bands with spin–orbit coupling and without rVV10", "program": "The DFT code and BoltzTraP2 26.3.1", "known_error": "In our tests on 18 doped crystals with gaps under 1 eV in r²SCAN, it missed 76 measured coefficients by 24 μV/K in the median, and nine in ten by under 100."}, "notes": ["BoltzTraP2 interpolated the bands from 94 k-points that symmetry leaves distinct, and misses further points near the edges by about 1 meV.", "Each mass is that of one parabolic band with as many holes and the same conductivity or Seebeck coefficient. Those are of the holes alone, and count the undoped crystal's own among them.", "The values without an axis are for grains of all orientations side by side.", "While one sign of carrier conducts, the coefficient depends on how the relaxation time changes with energy, and not on its length. The second set of values has scattering in proportion to the density of states, which in doped crystals missed measurements by more, nearly always falling short, and sometimes had the wrong sign.", "The highest power factor is sought among the dopings of 10¹⁷ to 10²¹ per cm³ that give the coefficient the carriers' own sign, and leave the Fermi level within 0.5 eV of the gap.", "Doping only moves the Fermi level in the static crystal's bands, which is crude at 10²¹ per cm³. Phonon drag and polarons are left out, and whether the crystal can be so doped or so heated isn't calculated.", "The remaining notes are on the crystal's structure and ground state.", "The ground state's two gaps alone don't show whether spin–orbit coupling has inverted the bands.", "Without spin–orbit coupling, a narrow gap in r²SCAN+rVV10 of a compound of Sb, Te, Hg or Tl can be too wide as well as too narrow.", "With spin–orbit coupling a gap in r²SCAN+rVV10 is usually too narrow, unless the bands are inverted, so it needn't be nearer the real one than the gap without."], "caution": "Some of these results are doubtful; see the notes after them.", "values": {"net_doping_per_cm3": [1e+18, 1e+19, 1e+20, 1e+21], "seebeck_coefficient_microvolt_per_K": {"300 K": [428, 248, 108, 28], "600 K": [470, 356, 178, 54], "900 K": [-89, 369, 226, 78]}, "seebeck_coefficient_with_scattering_by_density_of_states_microvolt_per_K": {"300 K": [304, 137, 67, 11], "600 K": [-283, 236, 119, 21], "900 K": [-274, -189, 146, 32]}, "seebeck_coefficient_by_axis_microvolt_per_K": {"a": {"300 K": [414, 235, 103, 29], "600 K": [469, 348, 174, 55], "900 K": [-73, 368, 223, 77]}, "b": {"300 K": [414, 236, 103, 28], "600 K": [469, 348, 174, 54], "900 K": [-75, 367, 223, 75]}, "c": {"300 K": [479, 289, 118, 26], "600 K": [471, 376, 188, 54], "900 K": [-117, 373, 234, 82]}}, "conductivity_over_relaxation_time_1e18_per_ohm_m_s": {"300 K": [0.049, 0.45, 4.0, 34], "600 K": [0.045, 0.41, 3.9, 33], "900 K": [0.19, 0.41, 3.8, 32]}, "conductivity_over_relaxation_time_by_axis_1e18_per_ohm_m_s": {"a": {"300 K": [0.058, 0.52, 4.2, 34], "600 K": [0.048, 0.44, 4.0, 34], "900 K": [0.19, 0.42, 3.8, 32]}, "b": {"300 K": [0.057, 0.52, 4.2, 34], "600 K": [0.048, 0.44, 4.0, 33], "900 K": [0.19, 0.42, 3.8, 32]}, "c": {"300 K": [0.031, 0.32, 3.7, 34], "600 K": [0.039, 0.35, 3.7, 33], "900 K": [0.2, 0.38, 3.6, 32]}}, "undoped_seebeck_coefficient_microvolt_per_K": {"300 K": -611, "600 K": -312, "900 K": -209}, "undoped_seebeck_coefficient_with_scattering_by_density_of_states_microvolt_per_K": {"300 K": -733, "600 K": -355, "900 K": -232}, "undoped_seebeck_coefficient_by_axis_microvolt_per_K": {"a": {"300 K": -573, "600 K": -299, "900 K": -201}, "b": {"300 K": -576, "600 K": -300, "900 K": -202}, "c": {"300 K": -682, "600 K": -334, "900 K": -224}}, "undoped_conductivity_over_relaxation_time_1e18_per_ohm_m_s": {"300 K": 0.00017, "600 K": 0.037, "900 K": 0.27}, "undoped_conductivity_over_relaxation_time_by_axis_1e18_per_ohm_m_s": {"a": {"300 K": 0.00017, "600 K": 0.036, "900 K": 0.26}, "b": {"300 K": 0.00017, "600 K": 0.036, "900 K": 0.26}, "c": {"300 K": 0.00018, "600 K": 0.039, "900 K": 0.29}}, "undoped_carriers_of_each_sign_per_cm3": {"300 K": 340000000000000.0, "600 K": 8.9e+16, "900 K": 7.7e+17}, "fermi_level_below_the_valence_band_top_eV": {"300 K": [-0.06, 0.01, 0.11, 0.41], "600 K": [-0.19, -0.06, 0.08, 0.4], "900 K": [-0.31, -0.16, 0.04, 0.38]}, "conductivity_mass_in_electron_masses": {"300 K": [0.58, 0.62, 0.7, 0.83], "600 K": [0.68, 0.69, 0.72, 0.85], "900 K": [0.73, 0.73, 0.75, 0.88]}, "seebeck_mass_in_electron_masses": {"300 K": [0.6, 0.67, 0.85, 0.93], "600 K": [0.79, 0.8, 0.85, 0.92], "900 K": [0.84, 0.85, 0.87, 0.9]}, "highest_power_factor_over_relaxation_time_1e10_W_per_m_K2_s": {"300 K": 4.6, "600 K": 13, "900 K": 24}, "doping_at_that_power_factor_per_cm3": {"300 K": 9e+19, "600 K": 2e+20, "900 K": 4e+20}, "seebeck_coefficient_at_that_power_factor_microvolt_per_K": {"300 K": 116, "600 K": 132, "900 K": 136}, "gap_of_these_bands_eV": 0.44}, "structure": {"cell": {"a": 13.802, "b": 7.971, "c": 7.563}, "sites": [["Hg", "4a", 0, 0.1668, 0], ["Cd", "8b", 0.1669, 0.3333, 0.4988], ["Te", "4a", 0, 0.167, 0.374], ["Te", "8b", 0.1669, 0.3338, 0.8723]], "relaxed_in": "r²SCAN+rVV10", "starting_structure": "a calculated one from the Open Quantum Materials Database"}, "ground_state": {"method": "r²SCAN+rVV10", "program": "dft", "energy_above_hull_meV_per_atom": 8, "magnetic_order": "none"}, "notes_on_the_results": {"notes": ["The undoped crystal's own electrons and holes change the coefficient by 10 μV/K or more up to 10¹⁸ per cm³ at 600 K and up to 10¹⁹ at 900 K, and the second set's often at heavier doping and lower temperature too. Those values, of which some even have their sign reversed, hang on the gap, and on giving electrons and holes the same relaxation time. r²SCAN usually makes a gap too narrow. HSE06 gives these bands a gap of 0.76 eV.", "The bands have a gap of 0.44 eV, against a gap of 0.70 eV without spin–orbit coupling.", "Within 0.3 eV of their top, the valence bands have maxima at Γ (one valley) and at Γ (one valley, 0.05 eV lower).", "The undoped values hang on the gap, and the coefficient above all on the assumption that electrons and holes have the same relaxation time. At 300 and 600 K they hold only for a perfect crystal, since a real one's defects can outnumber so few carriers."]}, "run_times": {"this_property": ["r²SCAN single point, 2 runs (12 atoms): 16 s (3×3×3 k-mesh) and 32 s (90 k-points) on 4 vCPUs (AMD EPYC).", "r²SCAN single point with band energies (12 atoms, 60 k-points, bands at 70 k-points): 29 s on 16 vCPUs (AMD EPYC).", "r²SCAN single point with band energies (12 atoms, 60 k-points, bands at 4 k-points): 26 s on 4 vCPUs (AMD EPYC).", "r²SCAN+SOC single point with band energies, 4 runs (12 atoms, 48 k-points): from 31 s (bands at 10 k-points) to 78 s (bands at 59 k-points) on 16 vCPUs (AMD EPYC), summing to 3.0 min.", "BoltzTraP2, band interpolation and Boltzmann transport (12 atoms, 12 bands, 94 irreducible k-points): 5 s on 4 vCPUs (AMD EPYC).", "BoltzTraP2, band interpolation and search for valleys (12 atoms, 12 bands, 94 irreducible k-points): 4 s on 4 vCPUs (AMD EPYC).", "Together these used 62 vCPU-minutes."]}}